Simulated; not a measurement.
{"material": "amorphous In₉Se₉₁", "family": "infrared chalcogenide glasses", "design": {"base": "Se", "second": "In", "second_percent": 9, "third": null, "third_percent": 0, "fourth": null, "fourth_percent": 0}, "nominal_atomic_percent": {"In": 9.0, "Se": 91.0}, "method": "One cell of this glass. A learned potential (a NEP) made a melt of about 101 atoms at 1400 K. The DFT code then cooled it on r²SCAN+rVV10's own forces, from 1200 to 300 K at 14 K/ps under 0.3 GPa, at Γ, with large-core PAW datasets, a cutoff of 300 eV, a smearing of 0.15 eV, steps of 10 fs and a loose convergence of the electrons. It then relaxed the atoms and the volume at 0 K, with its usual datasets. One cell's values scatter about the glass's. The load was chosen to bring six trial glasses near their measured densities when a learned potential cooled them. So fast a quench leaves more disorder than a real glass has, and the composition may really crystallise or unmix. The DFT code calculated the cells in r²SCAN+rVV10 at Γ, without spin. A cell counts as relaxed if no force is over 0.15 eV/Å. A learned potential proposes how the ions follow a strain or a field, and directions in which it slides are pinned. That can leave one cell's modulus a fifth too high. The moduli are Voigt's averages, an upper bound. Neighbours are counted within 0.4 Å of the sum of their covalent radii but not across four-membered rings, and their means are over the atoms. The mean bond length averages each kind of bond's median. The formation energy is from the elements' crystals, in the same build and at the same cutoff but on their own k-meshes, with no correction. The electrons' responses are plain r²SCAN's. ε∞ and the Born charges are by perturbation theory, on a shifted 2×2×2 mesh. The spectrum is the DFT code's, of independent electrons on a 2×2×2 mesh, with the empty bands raised by HSE06's shift. Tauc's line is fitted where α is 100,000 to 400,000 per cm. The index is at 1550 nm, from that spectrum alone. The index leaves out the defects' absorption, below the Tauc gap or under 0.25 eV in r²SCAN. From that cut up to the foot of the range of Tauc's fit, or to 0.2 eV above the cut if that is higher, ε₂ is capped by a curve of Tauc's form, (1 − cut/E)², which is scaled to meet the spectrum there, so that ε₂ falls to zero with no step. That shape is a choice. The cut, and the share of ε₂ that the cap keeps, are the whole glass's. A nearly gapless cell's index can be a fifth from the others'. In plain r²SCAN this cell's gap is 1.21 eV at Γ, but 1.08 eV on the spectrum's mesh, so a gap at Γ overstates its band gap.", "check_against_measurements": "None of these values has been checked against measurements.", "atoms_in_the_cell": {"In": 8, "Se": 90}, "density_g_per_cm3": 4.452, "youngs_modulus_gpa": null, "mean_coordination": 2.327, "mean_bond_length_angstrom": 2.453, "formation_energy_ev_per_atom": -0.039, "static_dielectric_constant": 10.764, "refractive_index": 2.707, "tauc_gap_ev": null, "bulk_modulus_gpa": null, "shear_modulus_gpa": null, "electronic_dielectric_constant": 7.551, "hse06_gap_between_levels_at_gamma_ev": 1.727, "failures": [], "structure_relaxed_by_dft": {"cubic_cell_side_angstrom": 14.412, "positions_angstrom": {"In": [[5.231, 5.822, 1.458], [0.313, 0.255, 4.03], [2.04, 7.632, 3.196], [3.64, 14.308, 2.607], [5.389, 2.268, 13.572], [1.439, 1.669, 0.283], [1.425, 9.917, 11.592], [7.093, 14.048, 10.932]], "Se": [[13.256, 9.208, 1.052], [6.993, 7.96, 11.261], [5.296, 0.44, 9.228], [7.954, 10.238, 13.93], [12.75, 14.371, 8.279], [13.063, 3.418, 12.739], [1.644, 3.905, 13.235], [5.994, 13.498, 7.338], [8.659, 8.254, 12.945], [13.297, 1.864, 7.049], [3.539, 8.505, 11.142], [3.853, 2.197, 1.369], [12.568, 12.627, 14.34], [3.021, 6.234, 8.752], [1.193, 13.811, 1.685], [10.324, 3.337, 8.643], [9.386, 13.678, 9.752], [3.663, 1.831, 11.534], [4.567, 2.848, 6.807], [9.332, 5.665, 4.266], [8.313, 5.371, 0.267], [0.703, 5.328, 0.469], [9.216, 11.826, 12.644], [2.069, 5.875, 6.63], [11.096, 5.611, 5.813], [11.282, 10.009, 10.117], [5.323, 5.977, 8.493], [10.7, 10.69, 7.978], [10.675, 3.33, 12.554], [13.446, 1.091, 13.036], [0.255, 2.873, 4.016], [8.048, 4.723, 12.414], [12.74, 13.263, 4.855], [5.961, 8.301, 1.876], [14.119, 7.333, 9.401], [7.234, 0.51, 13.34], [9.332, 14.395, 5.583], [1.417, 11.059, 4.772], [2.803, 0.109, 5.175], [7.883, 10.672, 5.43], [0.396, 10.929, 9.478], [13.749, 12.72, 6.896], [1.898, 8.172, 6.055], [1.012, 2.588, 7.727], [8.761, 5.095, 8.852], [14.082, 6.525, 3.37], [0.447, 3.575, 9.794], [7.44, 9.833, 9.948], [12.594, 11.28, 1.851], [6.015, 3.506, 5.096], [12.895, 11.612, 10.689], [2.121, 7.3, 0.274], [5.326, 5.71, 4.746], [0.398, 0.155, 11.326], [10.043, 2.102, 4.946], [10.3, 6.983, 2.588], [8.735, 12.097, 8.116], [13.94, 8.423, 6.463], [5.135, 8.94, 3.964], [2.212, 10.207, 2.729], [5.063, 12.458, 14.377], [10.052, 10.211, 4.572], [11.592, 8.953, 13.74], [5.555, 3.631, 8.792], [9.392, 9.143, 2.593], [10.654, 7.629, 6.966], [4.173, 11.731, 9.492], [13.741, 2.969, 1.858], [3.419, 5.312, 3.334], [5.993, 11.396, 11.025], [10.086, 2.181, 2.575], [13.199, 5.156, 9.318], [13.212, 8.526, 4.227], [6.802, 8.627, 5.645], [10.291, 13.246, 14.148], [3.173, 12.227, 5.797], [10.224, 6.882, 9.21], [10.149, 2.082, 10.638], [1.485, 11.313, 13.715], [6.939, 3.831, 1.435], [5.713, 4.548, 12.201], [3.701, 10.547, 14.172], [4.059, 6.25, 13.577], [2.478, 14.411, 12.436], [12.37, 7.006, 12.823], [3.689, 9.47, 8.995], [5.55, 12.682, 2.271], [12.061, 1.194, 1.852], [0.105, 7.408, 11.759], [6.934, 0.182, 5.488]]}}, "notes_on_the_results": {"why_null": "Values of tauc_gap_ev that aren't known to be sound are left out. Values of youngs_modulus_gpa, bulk_modulus_gpa and shear_modulus_gpa that aren't known to be sound are left out."}, "run_times": ["melt and quench on a learned NEP in LAMMPS, and an anneal on PET-MAD-S 1.6, of which only 4 hot melts are used here, 6 runs (97 to 104 atoms): 812 to 1,282 s each on 4 vCPUs (AMD EPYC, Intel Xeon).", "r²SCAN+rVV10 dynamics in the DFT code, for one of a quench's four stages, 16 runs (98 to 104 atoms): 155 to 230 s each on one H200.", "r²SCAN+rVV10 relaxation, 4 runs (98 to 104 atoms): 137 to 325 s each on 8 vCPUs (AMD EPYC).", "r²SCAN optical spectrum and HSE06 levels in the DFT code, 4 runs (98 to 104 atoms): 183 to 503 s each on 16 vCPUs (AMD EPYC).", "r²SCAN+rVV10 elastic constants in the DFT code, with the ions' moves proposed by the learned potential PET-MAD-S 1.6, 4 runs (98 to 104 atoms): 286 to 540 s each on 16 vCPUs (AMD EPYC, Intel Xeon).", "r²SCAN response to a field in the DFT code, 3 runs (98 to 104 atoms): 626 to 984 s each on 16 vCPUs (AMD EPYC, Intel Xeon).", "r²SCAN+rVV10 force constants in the DFT code, along moves proposed by the learned potential PET-MAD-S 1.6, 3 runs (98 to 104 atoms): 140 to 574 s each on 16 vCPUs (AMD EPYC, Intel Xeon)."]}